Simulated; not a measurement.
{"formula": "Bi4Ti3O12", "space_group": "Aea2", "property": "a calculation that gave no result", "of": {"calculation": "a search for hops in a learned potential", "settings": {"ion": "Bi", "by": "interstitial"}}, "method": {"name": "a search for hops in a learned potential, for the crystal as relaxed in r²SCAN", "program": "UPET 0.3.1, and the DFT code"}, "notes": ["The remaining notes are on the crystal's structure and ground state.", "With spin–orbit coupling a gap in r²SCAN is usually too narrow, so it needn't be nearer the real one than the gap without."], "caution": "The crystal's structure or ground state is in some doubt; see the notes after the results.", "structure": {"cell": {"a": 5.424, "b": 33.015, "c": 5.476}, "sites": [["Bi", "8b", 0.0005, 0.0662, 0], ["Bi", "8b", 0.0231, 0.2114, 0.0206], ["Ti", "4a", 0, 0, 0.4551], ["Ti", "8b", 0.0019, 0.3723, 0.9496], ["O", "8b", 0.0579, 0.1801, 0.4411], ["O", "8b", 0.0703, 0.4416, 0.9041], ["O", "8b", 0.2059, 0.3766, 0.6389], ["O", "8b", 0.2272, 0.11, 0.701], ["O", "8b", 0.2393, 0.2501, 0.7439], ["O", "8b", 0.2453, 0.0092, 0.1688]], "relaxed_in": "r²SCAN", "starting_structure": "a calculated one from the Materials Project"}, "ground_state": {"method": "r²SCAN", "program": "dft", "energy_above_hull_meV_per_atom": 0, "magnetic_order": "none"}, "notes_on_the_results": {"notes": ["No barrier is given for interstitial Bi, since the search in the learned potential failed to reach the saddle of a hop that may decide the barrier, and a second search, in PET-OMat, gave no sound path either. So DFT had no sound path to calculate. The search ran in the learned potential PET-MAD, in a supercell of 76 atoms that repeats every 7.7 Å, with the crystal's lattice held. The interstitial and its saddles were then relaxed again in a cell of 304 atoms (15.4 Å), whose energies are given. The potential has no notion of charge. In PET-MAD the perfect supercell is slightly unstable: relaxed from small random shifts, its atoms end up to 0.30 Å from their sites, and its energy falls by 0.7 meV per atom, or 0.05 eV in all. The hops are those of the distorted supercell, with one of each kind standing for the rest. The interstitial can rest in several forms. Form A is at (0.02, 0.65, 0.40), with 5 O at 2.19 to 2.51 Å, 1 more O at 2.69 Å and 4 Ti at 2.88 to 3.11 Å. Form B, which is 0.19 eV higher, is at (0.73, 0.18, 0.21), with 4 O at 2.22 to 2.56 Å and 2 Ti at 2.96 to 2.99 Å (1 atom of O has moved 1.0 Å). Energies are counted from the interstitial's lowest form. The interstitial's lowest hop is one from form B to form B, of 2.75 Å in the ac plane, with its saddle at 1.47 eV in the smaller cell. A saddle that is given only for the smaller cell couldn't be followed into the larger. Of 24 candidate hops, 1 was followed to a saddle. As the potential relaxes them, without DFT, the hops that it followed to a saddle cross the crystal along c at 1.47 eV, which is at best an upper limit. That figure doesn't count as a value. Halfway along, and roughly relaxed by the potential in the smaller cell, 2 hops whose saddles weren't reached lie at 0.44 eV and 0.55 eV. The search broke down there, so that is no result. Every barrier, place, length and energy here, but the perfect crystal's, comes from structures that the learned potential relaxed and DFT didn't. Fixed settings of the search for hops, unless a run says otherwise: BFGS relaxes the defect's forms to 0.015 eV/Å or for 150 steps, whichever comes first. A band starts with 5 to 9 images between its ends, and has springs of 1 eV/Å² and the improved tangent. FIRE moves it to 0.3 eV/Å or for 25 steps, and then, with its top image climbing and looser limits for the others, to 0.04 eV/Å or for 80 steps. A band that passes a resting place is split there. A top image that hasn't settled is then moved on its own, by BFGS. A hop is given up if its ends relax to other places, if over 0.12 eV/Å is left on its top image, or if an atom jumps over 2.2 Å between images. In a larger cell BFGS relaxes each form and saddle to 0.01 eV/Å or for 110 steps, with a saddle kept from moving along its band. Any band still running 120 minutes into the search is stopped, and so is any relaxation at 180 minutes. Within one search, any second potential only recalculates the energies, with no atom moved, and its figures aren't given here.", "The remaining notes are on the crystal's structure and ground state.", "The ground state's band edges weren't searched for again with spin–orbit coupling, so its gap with that may be too wide.", "Without spin–orbit coupling, a wide gap in r²SCAN of an oxide of Bi is typically within about 10% of the measured edge of absorption."]}, "run_times": {"this_calculation": ["The learned potential PET-MAD, relaxations and nudged elastic bands for an interstitial's hops (77 atoms, at least 1 path, minima and saddles relaxed again with 305 atoms): 2.1 h on 16 vCPUs (AMD EPYC).", "The learned potential PET-OMat, relaxations and nudged elastic bands for an interstitial's hops (77 atoms, at least 6 paths, minima and saddles relaxed again with 305 atoms): 28 min on 16 vCPUs (AMD EPYC).", "Together these used 41 vCPU-hours."]}}